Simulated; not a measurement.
{"formula": "BaPbSi2O6", "space_group": "Cmcm", "property": "infrared spectrum", "method": {"name": "r²SCAN, from the harmonic vibrations at Γ and the Born charges", "program": "dft", "known_error": "In our tests of r²SCAN on 200 measured infrared and Raman lines of 41 crystals, half of the frequencies were within 1.6% and nine in ten within 7%, soft ones worst, but no intensity was compared with a measurement."}, "notes": ["By symmetry, the optical modes are 8Ag + 7B1g + 4B2g + 8B3g, seen in Raman spectra alone; 9B1u + 9B2u + 7B3u, seen in infrared spectra alone; and 5Au, seen in neither.", "Only a few kinds of bond are examined in naming a mode's motion, so it may also stretch others.", "The lines are at their harmonic, transverse frequencies. Stability away from Γ wasn't calculated. Intensities are areas, averaged over directions and for a mole of the formula as it's written. A relative one has the largest as 100, and is null where symmetry forbids the line. Brackets give the direction of the field that is absorbed. Only the main shares of the kinetic energy are given.", "The values leave out spin–orbit coupling.", "The remaining notes are on the crystal's structure and ground state.", "The gap in r²SCAN is typically 20 to 30% too narrow, by our tests.", "With spin–orbit coupling a gap in r²SCAN is usually too narrow, so it needn't be nearer the real one than the gap without."], "values": {"infrared_active_lines": 25, "strongest_line_cm-1": 958, "its_intensity_km_per_mol": 1966, "total_intensity_km_per_mol": 7548, "highest_polar_longitudinal_frequency_cm-1": 1160, "lines": [{"frequency_cm-1": 51, "symmetry": "B2u (∥ b)", "relative_intensity": 0, "raman_active": false, "kinetic_energy": "O 85%"}, {"frequency_cm-1": 53, "symmetry": "B1g", "relative_intensity": null, "raman_active": true, "kinetic_energy": "Pb 79%"}, {"frequency_cm-1": 66, "symmetry": "B3g", "relative_intensity": null, "raman_active": true, "kinetic_energy": "Pb 79%"}, {"frequency_cm-1": 76, "symmetry": "B3u (∥ a)", "relative_intensity": 0, "raman_active": false, "kinetic_energy": "Pb 40%, Ba 36%, O 23%"}, {"frequency_cm-1": 77, "symmetry": "B1u (∥ c)", "relative_intensity": 0, "raman_active": false, "kinetic_energy": "O 39%, Pb 32%, Ba 17%"}, {"frequency_cm-1": 79, "symmetry": "B1g", "relative_intensity": null, "raman_active": true, "kinetic_energy": "Ba 95%"}, {"frequency_cm-1": 87, "symmetry": "B3u (∥ a)", "relative_intensity": 3, "raman_active": false, "kinetic_energy": "O 56%, Ba 33%"}, {"frequency_cm-1": 92, "symmetry": "Ag", "relative_intensity": null, "raman_active": true, "kinetic_energy": "Ba 52%, Pb 47%"}, {"frequency_cm-1": 96, "symmetry": "Au", "relative_intensity": null, "raman_active": false, "kinetic_energy": "O 80%, Si 20%"}, {"frequency_cm-1": 100, "symmetry": "Ag", "relative_intensity": null, "raman_active": true, "kinetic_energy": "Pb 50%, Ba 48%"}, {"frequency_cm-1": 104, "symmetry": "B1u (∥ c)", "relative_intensity": 3, "raman_active": false, "kinetic_energy": "Ba 54%, O 29%"}, {"frequency_cm-1": 110, "symmetry": "B3g", "relative_intensity": null, "raman_active": true, "kinetic_energy": "Ba 82%"}, {"frequency_cm-1": 115, "symmetry": "B2g", "relative_intensity": null, "raman_active": true, "kinetic_energy": "O 89%"}, {"frequency_cm-1": 124, "symmetry": "B2u (∥ b)", "relative_intensity": 3, "raman_active": false, "kinetic_energy": "Ba 62%, Pb 32%"}, {"frequency_cm-1": 145, "symmetry": "Au", "relative_intensity": null, "raman_active": false, "kinetic_energy": "O 99%"}, {"frequency_cm-1": 152, "symmetry": "B1g", "relative_intensity": null, "raman_active": true, "kinetic_energy": "O 85%"}, {"frequency_cm-1": 165, "symmetry": "B1u (∥ c)", "relative_intensity": 15, "raman_active": false, "kinetic_energy": "O 47%, Si 32%, Pb 21%"}, {"frequency_cm-1": 170, "symmetry": "B3u (∥ a)", "relative_intensity": 2, "raman_active": false, "kinetic_energy": "O 96%"}, {"frequency_cm-1": 185, "symmetry": "B2u (∥ b)", "relative_intensity": 8, "raman_active": false, "kinetic_energy": "O 49%, Si 25%, Pb 16%"}, {"frequency_cm-1": 185, "symmetry": "B3u (∥ a)", "relative_intensity": 22, "raman_active": false, "kinetic_energy": "O 77%"}, {"frequency_cm-1": 199, "symmetry": "B1g", "relative_intensity": null, "raman_active": true, "kinetic_energy": "O 77%"}, {"frequency_cm-1": 202, "symmetry": "B3g", "relative_intensity": null, "raman_active": true, "kinetic_energy": "O 57%, Si 24%"}, {"frequency_cm-1": 269, "symmetry": "B1u (∥ c)", "relative_intensity": 1, "raman_active": false, "kinetic_energy": "O 94%"}, {"frequency_cm-1": 313, "symmetry": "Ag", "relative_intensity": null, "raman_active": true, "kinetic_energy": "O 95%"}, {"frequency_cm-1": 333, "symmetry": "B1g", "relative_intensity": null, "raman_active": true, "kinetic_energy": "O 91%"}, {"frequency_cm-1": 336, "symmetry": "B3g", "relative_intensity": null, "raman_active": true, "kinetic_energy": "O 88%"}, {"frequency_cm-1": 342, "symmetry": "Ag", "relative_intensity": null, "raman_active": true, "kinetic_energy": "O 87%"}, {"frequency_cm-1": 356, "symmetry": "Au", "relative_intensity": null, "raman_active": false, "kinetic_energy": "O 92%"}, {"frequency_cm-1": 356, "symmetry": "B2g", "relative_intensity": null, "raman_active": true, "kinetic_energy": "O 93%"}, {"frequency_cm-1": 372, "symmetry": "B3u (∥ a)", "relative_intensity": 6, "raman_active": false, "kinetic_energy": "O 99%"}, {"frequency_cm-1": 384, "symmetry": "B2g", "relative_intensity": null, "raman_active": true, "kinetic_energy": "O 65%, Si 35%"}, {"frequency_cm-1": 385, "symmetry": "B2u (∥ b)", "relative_intensity": 0, "raman_active": false, "kinetic_energy": "O 92%"}, {"frequency_cm-1": 414, "symmetry": "B2u (∥ b)", "relative_intensity": 2, "raman_active": false, "kinetic_energy": "O 93%"}, {"frequency_cm-1": 418, "symmetry": "Ag", "relative_intensity": null, "raman_active": true, "kinetic_energy": "O 83%"}, {"frequency_cm-1": 424, "symmetry": "B3g", "relative_intensity": null, "raman_active": true, "kinetic_energy": "O 60%, Si 40%"}, {"frequency_cm-1": 429, "symmetry": "Au", "relative_intensity": null, "raman_active": false, "kinetic_energy": "O 76%, Si 24%"}, {"frequency_cm-1": 433, "symmetry": "B1u (∥ c)", "relative_intensity": 30, "raman_active": false, "kinetic_energy": "O 62%, Si 38%"}, {"frequency_cm-1": 461, "symmetry": "B1u (∥ c)", "relative_intensity": 11, "raman_active": false, "kinetic_energy": "O 61%, Si 38%"}, {"frequency_cm-1": 464, "symmetry": "B1g", "relative_intensity": null, "raman_active": true, "kinetic_energy": "O 78%, Si 21%"}, {"frequency_cm-1": 477, "symmetry": "B3u (∥ a)", "relative_intensity": 9, "raman_active": false, "kinetic_energy": "O 76%, Si 23%"}, {"frequency_cm-1": 497, "symmetry": "B2u (∥ b)", "relative_intensity": 32, "raman_active": false, "kinetic_energy": "O 67%, Si 32%"}, {"frequency_cm-1": 579, "symmetry": "Ag", "relative_intensity": null, "raman_active": true, "kinetic_energy": "Si 51%, O 48%"}, {"frequency_cm-1": 636, "symmetry": "B3g", "relative_intensity": null, "raman_active": true, "kinetic_energy": "Si 65%, O 35%"}, {"frequency_cm-1": 646, "symmetry": "B2u (∥ b)", "relative_intensity": 4, "raman_active": false, "kinetic_energy": "Si 61%, O 39%"}, {"frequency_cm-1": 748, "symmetry": "Ag", "relative_intensity": null, "raman_active": true, "kinetic_energy": "Si 82%, O 18%"}, {"frequency_cm-1": 882, "symmetry": "B1u (∥ c)", "relative_intensity": 36, "raman_active": false, "kinetic_energy": "O 80%, Si 20%", "motion": "stretches Si–O"}, {"frequency_cm-1": 922, "symmetry": "B3g", "relative_intensity": null, "raman_active": true, "kinetic_energy": "O 63%, Si 37%", "motion": "stretches Si–O"}, {"frequency_cm-1": 945, "symmetry": "Au", "relative_intensity": null, "raman_active": false, "kinetic_energy": "O 53%, Si 47%", "motion": "stretches Si–O"}, {"frequency_cm-1": 949, "symmetry": "B2u (∥ b)", "relative_intensity": 7, "raman_active": false, "kinetic_energy": "O 68%, Si 32%", "motion": "stretches Si–O"}, {"frequency_cm-1": 949, "symmetry": "B2g", "relative_intensity": null, "raman_active": true, "kinetic_energy": "O 52%, Si 48%", "motion": "stretches Si–O"}, {"frequency_cm-1": 958, "symmetry": "B3u (∥ a)", "relative_intensity": 100, "raman_active": false, "kinetic_energy": "O 54%, Si 46%", "motion": "stretches Si–O"}, {"frequency_cm-1": 963, "symmetry": "B1g", "relative_intensity": null, "raman_active": true, "kinetic_energy": "O 53%, Si 47%", "motion": "stretches Si–O"}, {"frequency_cm-1": 969, "symmetry": "Ag", "relative_intensity": null, "raman_active": true, "kinetic_energy": "O 65%, Si 35%", "motion": "stretches Si–O"}, {"frequency_cm-1": 1033, "symmetry": "B1u (∥ c)", "relative_intensity": 36, "raman_active": false, "kinetic_energy": "O 81%, Si 19%", "motion": "stretches Si–O"}, {"frequency_cm-1": 1079, "symmetry": "B3g", "relative_intensity": null, "raman_active": true, "kinetic_energy": "O 84%, Si 16%", "motion": "stretches Si–O"}, {"frequency_cm-1": 1106, "symmetry": "B1u (∥ c)", "relative_intensity": 14, "raman_active": false, "kinetic_energy": "O 87%", "motion": "stretches Si–O"}, {"frequency_cm-1": 1116, "symmetry": "B2u (∥ b)", "relative_intensity": 42, "raman_active": false, "kinetic_energy": "O 82%, Si 18%", "motion": "stretches Si–O"}]}, "structure": {"cell": {"a": 5.527, "b": 15.481, "c": 7.326}, "sites": [["Ba", "4c", 0, 0.281, 0.25], ["Pb", "4c", 0, 0.5743, 0.25], ["Si", "8f", 0, 0.1043, 0.5298], ["O", "4a", 0, 0, 0], ["O", "4c", 0, 0.876, 0.25], ["O", "16h", 0.2422, 0.1476, 0.0504]], "relaxed_in": "r²SCAN", "starting_structure": "a measured one from the Crystallography Open Database"}, "ground_state": {"method": "r²SCAN", "program": "dft", "energy_above_hull_meV_per_atom": 0, "magnetic_order": "none"}, "notes_on_the_results": {"notes": ["The Born charges, as means over directions and each element's atoms, are 2.75 for Ba, 2.72 for Pb, 3.29 for Si and −2.01 for O. A line's dipole needn't follow from the mean Born charges, since their principal values run from 1.71 to 3.41 for Pb and from −3.55 to −1.13 for O."]}, "run_times": {"this_property": ["r²SCAN DFPT Γ-point phonons, permittivity and Born charges with their ground state (20 atoms, 36 k-points, further k-points of its own for the field's response): 38 s on 16 vCPUs (AMD EPYC)."]}}